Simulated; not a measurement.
{"formula": "NbVGa2", "space_group": "P4/mmm", "property": "Bader charges", "method": {"name": "r²SCAN, with Bader's analysis of the density", "program": "our DFT code", "known_error": "In our tests on over 100 crystals, our DFT code's and VASP's mean charges of an element differed by 0.01 e in the median, and by about 0.3 e at most, in perchlorates, where our DFT code's match a calculation with all the electrons."}, "notes": ["A Bader charge is not an oxidation state: in a salt it's usually smaller, and in an alloy it also counts how the atoms share the space.", "Our own script averages the atoms' charges, and gives any maximum of the density on a bond between two like atoms of a non-metal or metalloid to those atoms.", "Electrons between the atoms, as in an electride, count as an atom's unless the density has a maximum there.", "The remaining notes are on the crystal's structure and ground state.", "r²SCAN can give a metal moments that are too large, or that the real one lacks, and can choose the wrong order."], "values": {"mean_charges_e": {"Nb": 0.48, "V": 0.69, "Ga": -0.59}, "mean_basin_volumes_Å3": {"Nb": 16.1, "V": 11.9, "Ga": 16.5}}, "structure": {"cell": {"a": 3.876, "c": 4.052}, "sites": [["Nb", "1a", 0, 0, 0], ["V", "1c", 0.5, 0.5, 0], ["Ga", "2e", 0, 0.5, 0.5]], "relaxed_in": "r²SCAN", "starting_structure": "a calculated one from the Alexandria database"}, "ground_state": {"method": "r²SCAN", "program": "our DFT code", "energy_above_hull_meV_per_atom": 73, "magnetic_order": "antiferromagnetic"}, "run_times": {"this_property": ["Our DFT code, r²SCAN single point with Bader charges (8 atoms, 700 k-points, spin-polarised): 52 s on 4 vCPUs (Intel Xeon)."]}}